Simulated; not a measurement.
{"formula": "Zr3As2P", "space_group": "Immm", "property": "plasma frequency and Fermi velocity", "method": {"name": "r²SCAN", "program": "The DFT code and BoltzTraP2 26.3.1", "known_error": "In our tests on 28 metals, its plasma frequencies missed the measured ones by 13% in the median and were mostly too high, most of all in the magnets Fe and FeSn, at 1.7 and 2.6 times the measured."}, "notes": ["BoltzTraP2 interpolated the bands from 290 irreducible k-points. The sums over the Fermi surface are at 300 K, without spin–orbit coupling. The plasma frequency is Drude's, unscreened. All electrons are taken to have one mean free path λ, which isn't calculated. Correlations that make electrons heavier are left out."], "structure": {"cell": {"a": 3.813, "b": 5.386, "c": 11.547}, "sites": [["Zr", "2a", 0, 0, 0], ["Zr", "4i", 0, 0, 0.3485], ["As", "4j", 0.5, 0, 0.1712], ["P", "2d", 0.5, 0, 0.5]], "relaxed_in": "r²SCAN", "starting_structure": "a calculated one from the Alexandria database"}, "values": {"plasma_frequency_eV": 4.83, "rms_fermi_velocity_1e5_m_per_s": 6.14, "resistivity_times_mean_free_path_1e-16_ohm_m2": 13.7, "lowest_plasma_frequency_eV": 3.19, "highest_plasma_frequency_eV": 6.21, "resistivity_times_mean_free_path_along_best_axis_1e-16_ohm_m2": 8.81, "resistivity_times_mean_free_path_along_worst_axis_1e-16_ohm_m2": 26.4}, "ground_state": {"method": "r²SCAN", "program": "dft", "energy_above_hull_meV_per_atom": 84, "magnetic_order": "none"}, "notes_on_the_results": {"notes": ["The plasma frequency is 6.21 eV along b, 4.59 along a and 3.19 along c, with a root mean square of 4.83. On their own k-mesh, these sums have 0.47 states per eV and atom at the Fermi level.", "The resistivity times λ is 8.81 × 10⁻¹⁶ Ω m² along b, 14.9 along a and 26.4 along c, with a harmonic mean of 13.7."]}, "run_times": {"this_property": ["r²SCAN single point with band energies (6 atoms, 432 k-points, bands at 110 k-points): 14 s on 4 vCPUs (AMD EPYC).", "r²SCAN single point with band energies, 2 runs (6 atoms, 432 k-points): 8 s (bands at 290 k-points) and 9 s (bands at 320 k-points) on 16 vCPUs.", "BoltzTraP2, band interpolation and Boltzmann transport, 2 runs (6 atoms, 6 bands): 7 s (110 irreducible k-points) and 7 s (290 irreducible k-points) on 4 vCPUs (Intel Xeon).", "Together these used 6.4 vCPU-minutes."]}}